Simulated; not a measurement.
{"formula": "C28H28O2P2", "space_group": "P-1", "property": "Bader charges", "method": {"name": "r²SCAN+rVV10, with Bader's analysis of the density", "program": "our DFT code", "known_error": "In our tests on over 100 crystals, our DFT code's and VASP's mean charges of an element differed by 0.01 e in the median, and by about 0.3 e at most, in perchlorates, where our DFT code's match a calculation with all the electrons."}, "notes": ["Sites are numbered by element in the order of the structure's list, and are given only where an element's atoms differ by 0.05 e or more.", "A Bader charge is not an oxidation state: in a salt it's usually smaller, and in an alloy it also counts how the atoms share the space.", "Our own script averages the atoms' charges, and gives any maximum of the density on a bond between two like atoms of a non-metal or metalloid to those atoms.", "The remaining notes are on the crystal's structure and ground state.", "In a crystal of molecules, the gap in r²SCAN+rVV10 was typically 35 to 45% narrower than by G₀W₀ in our tests."], "values": {"mean_charges_e": {"C": -0.18, "H": 0.06, "P": 3.2, "O": -1.52}, "charges_of_unlike_sites_e": {"C1": -0.05, "C2": 0.03, "C3": -0.05, "C4": -0.05, "C5": -0.72, "C6": -0.69, "C7": -0.69, "C8": -0.05, "C9": -0.05, "C10": -0.04, "C11": -0.05, "C12": -0.05, "C13": -0.03, "C14": -0.03, "H1": 0.0, "H2": 0.05, "H3": 0.05, "H4": 0.07, "H5": 0.06, "H6": 0.07, "H7": 0.02, "H8": 0.09, "H9": 0.06, "H10": 0.07, "H11": 0.06, "H12": 0.08, "H13": 0.07, "H14": 0.09}, "mean_basin_volumes_Å3": {"C": 11.3, "H": 6.4, "P": 5.0, "O": 20.3}}, "structure": {"cell": {"a": 5.741, "b": 8.686, "c": 12.201, "alpha": 100.1, "beta": 103.27, "gamma": 104.79}, "sites": [["C", "2i", 0.0263, 0.2645, 0.1308], ["C", "2i", 0.0461, 0.4478, 0.4581], ["C", "2i", 0.0646, 0.6968, 0.9732], ["C", "2i", 0.079, 0.1854, 0.7473], ["C", "2i", 0.0925, 0.7352, 0.5659], ["C", "2i", 0.1382, 0.8049, 0.8104], ["C", "2i", 0.166, 0.0664, 0.6912], ["C", "2i", 0.1916, 0.3511, 0.7575], ["C", "2i", 0.3221, 0.7296, 0.02], ["C", "2i", 0.3681, 0.1153, 0.6461], ["C", "2i", 0.3967, 0.8361, 0.8568], ["C", "2i", 0.3885, 0.3989, 0.7095], ["C", "2i", 0.4768, 0.2812, 0.6544], ["C", "2i", 0.4871, 0.7996, 0.9618], ["H", "2i", 0.0187, 0.4857, 0.3763], ["H", "2i", 0.0492, 0.7798, 0.4873], ["H", "2i", 0.0659, 0.3589, 0.9827], ["H", "2i", 0.0799, 0.8531, 0.2189], ["H", "2i", 0.1241, 0.4433, 0.8011], ["H", "2i", 0.2257, 0.2872, 0.1675], ["H", "2i", 0.2486, 0.4705, 0.493], ["H", "2i", 0.2968, 0.7587, 0.5953], ["H", "2i", 0.3121, 0.1711, -0.0001], ["H", "2i", 0.395, 0.7018, 0.1019], ["H", "2i", 0.372, 0.6823, 0.3839], ["H", "2i", 0.441, 0.0251, 0.6041], ["H", "2i", 0.4698, 0.5275, 0.7128], ["H", "2i", 0.5269, 0.8894, 0.8115], ["P", "2i", -0.0018, 0.1468, 0.3236], ["O", "2i", 0.2753, 0.1789, 0.3444]], "relaxed_in": "r²SCAN+rVV10", "starting_structure": "a measured one from the Crystallography Open Database"}, "ground_state": {"method": "r²SCAN+rVV10", "program": "our DFT code", "energy_above_hull_meV_per_atom": 129, "magnetic_order": "none"}, "notes_on_the_results": {"notes": ["The remaining notes are on the crystal's structure and ground state.", "Its volume ends 6% smaller than in the measured structure from which it began. The calculation leaves out thermal and zero-point expansion."]}, "run_times": {"this_property": ["Our DFT code, r²SCAN+rVV10 single point with Bader charges (60 atoms, 80 k-points): 31 s on 16 vCPUs (AMD EPYC)."]}}